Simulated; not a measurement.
{"formula": "La5PdGa2", "space_group": "Pbam", "property": "orbital make-up of the electronic states", "method": {"name": "r²SCAN, with Löwdin's projections of the states", "program": "our DFT code", "known_error": "In our tests on 61 crystals, our DFT code and VASP agreed within 0.05 eV on a centre and 1 point on a share nine times in ten, but another choice of orbitals often changes a share by 10 to 60% of itself, and typically moves a centre by 0.1 eV, or by 0.3 for an early metal's d and 0.7 for a metal's p."}, "notes": ["Our DFT code projects the states on free atoms' orbitals, made orthogonal by Löwdin's method, and our own script averages over energy, so counts and shares are approximate.", "A shell's centre is the mean energy of the middle 80% of its filled states, over all its element's atoms, and its marks are the means around their 10% and 90% points. Its count includes its share of the bonds, so a formally empty shell has one too.", "Energies are from the Fermi level, and states are counted down to −12 eV, or −17 for La 5d, Ga 4s and Ga 4p. A shell may have gaps between its marks, so its centre is a mean and needn't be a level. Weight in a distant band can pull a mark far out, and the centre too.", "Densities of states are of both spins, and are converged to about 5%, except beside narrow peaks and in dips. Those at the Fermi level are averaged over about 0.1 eV, so beside a steep edge they take in its tail.", "The rest of the states lies in shells that aren't named, such as most elements' outer s, or in no orbital, as between the atoms. Most metals' empty p shells aren't projected on, so their neighbours' counts and shares take in part of that weight.", "The d shell of La is wide enough to take in part of the neighbours' states, so its weight in the filled states and at the Fermi level can be too high.", "The f shell of La is empty in the free atom, so its count is mixed in from other states, and its weight in the filled states and at the Fermi level depends much on the projection."], "structure": {"cell": {"a": 7.748, "b": 12.718, "c": 4.862}, "sites": [["La", "2a", 0, 0, 0], ["La", "4g", 0.1461, 0.2892, 0], ["La", "4h", 0.1855, 0.5834, 0.5], ["Pd", "2c", 0, 0.5, 0], ["Ga", "4h", 0.0786, 0.8354, 0.5]], "relaxed_in": "r²SCAN", "starting_structure": "a calculated one from the Alexandria database"}, "values": {"filled_shells": {"La 5d": {"electrons_per_atom": 2.1, "centre_eV": -1.4, "lower_mark_eV": -4.6, "upper_mark_eV": -0.2}, "La 4f": {"electrons_per_atom": 0.1, "centre_eV": -1.15, "lower_mark_eV": -4.1, "upper_mark_eV": -0.1}, "Pd 4d": {"electrons_per_atom": 9.1, "centre_eV": -3.78, "lower_mark_eV": -4.0, "upper_mark_eV": -3.5}, "Ga 4s": {"electrons_per_atom": 1.2, "centre_eV": -5.65, "lower_mark_eV": -6.0, "upper_mark_eV": -4.8}, "Ga 4p": {"electrons_per_atom": 2.2, "centre_eV": -1.06, "lower_mark_eV": -2.0, "upper_mark_eV": -0.3}}, "states_at_the_fermi_level_per_eV_per_atom": 1.02, "mean_states_per_eV_per_atom_in_ranges_from_the_fermi_level": {"−1.5 to 0 eV": 0.94, "−0.3 to 0 eV": 0.99, "0 to 0.3 eV": 1.03, "0 to 1.5 eV": 1.2}, "shares_at_the_fermi_level_percent": {"La 5d": 65, "Ga 4p": 16, "La 4f": 7, "Pd 4d": 2, "Ga 4s": 1, "the rest": 9}, "states_at_the_fermi_level_per_eV_per_atom_of_its_element": {"La 5d": 1.06, "La 4f": 0.12, "Pd 4d": 0.19, "Ga 4s": 0.027, "Ga 4p": 0.66}}, "ground_state": {"method": "r²SCAN", "program": "our DFT code", "energy_above_hull_meV_per_atom": 44, "magnetic_order": "none"}, "notes_on_the_results": {"notes": ["Within 1.5 eV of the Fermi level the density of states, per eV and atom and averaged over about 0.1 eV, is highest (1.45) at +0.85 eV. Within 1.5 eV of the Fermi level it is lowest (0.53) at the lower end of that range."]}, "run_times": {"this_property": ["Our DFT code, r²SCAN single point with density of states (16 atoms, 105 k-points, 756-point k-mesh for the density of states): 2.2 min on 16 vCPUs (Intel Xeon)."]}}